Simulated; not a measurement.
{"formula": "Ce2CuMnS5", "space_group": "Cmc2_1", "property": "orbital make-up of the electronic states", "method": {"name": "r²SCAN, with Löwdin's projections of the states", "program": "our DFT code", "known_error": "In our tests on 61 crystals, our DFT code and VASP agreed within 0.05 eV on a centre and 1 point on a share nine times in ten, but another choice of orbitals often changes a share by 10 to 60% of itself, and typically moves a centre by 0.1 eV, or by 0.3 for an early metal's d and 0.7 for a metal's p."}, "notes": ["Our DFT code projects the states on free atoms' orbitals, made orthogonal by Löwdin's method, and our own script averages over energy, so counts and shares are approximate.", "A shell's centre is the mean energy of the middle 80% of its filled states, over all its element's atoms, and its marks are the means around their 10% and 90% points. Its count includes its share of the bonds, so a formally empty shell has one too.", "Energies are from the Fermi level, and states are counted down to −12 eV, or −17 for Ce 5d and S 3p. A shell may have gaps between its marks, so its centre is a mean and needn't be a level. Weight in a distant band can pull a mark far out, and the centre too.", "Densities of states are of both spins, and are converged to about 5%, except beside narrow peaks and in dips. Those at the Fermi level are averaged over about 0.1 eV, so beside a steep edge they take in its tail.", "The rest of the states lies in shells that aren't named, such as most elements' outer s, or in no orbital, as between the atoms. Most metals' empty p shells aren't projected on, so their neighbours' counts and shares take in part of that weight.", "The d shell of Ce is wide enough to take in part of the neighbours' states, so its weight in the filled states and at the Fermi level can be too high.", "These states are calculated without spin–orbit coupling, which would split Ce 4f.", "The remaining notes are on the crystal's structure and ground state.", "r²SCAN leaves the 4f electron of trivalent Ce at the Fermi level, which can make an insulator a metal. A partly filled 4f shell has several states in r²SCAN, and a calculation can end in one that is up to 0.1 eV per atom above the lowest.", "Without a U, r²SCAN can turn an insulating sulfide or selenide with moments into a metal, as r²SCAN did GaV₄S₈ in our tests, though most such metals had no gap in HSE06 either.", "r²SCAN can give a metal moments that are too large, or that the real one lacks, and can choose the wrong order."], "structure": {"cell": {"a": 3.871, "b": 16.39, "c": 11.324}, "sites": [["Ce", "4a", 0, 0.1121, 0], ["Ce", "4a", 0, 0.1299, 0.3857], ["Cu", "4a", 0, 0.4399, 0.2385], ["Mn", "4a", 0, 0.197, 0.68], ["S", "4a", 0, 0.0488, 0.6356], ["S", "4a", 0, 0.2887, 0.0274], ["S", "4a", 0, 0.3096, 0.3359], ["S", "4a", 0, 0.3506, 0.6894], ["S", "4a", 0, 0.4966, 0.9143]], "relaxed_in": "r²SCAN", "starting_structure": "a calculated one from the Alexandria database"}, "values": {"filled_shells": {"Ce 5d": {"electrons_per_atom": 1.9, "centre_eV": null, "lower_mark_eV": null, "upper_mark_eV": -1.4}, "Ce 4f": {"electrons_per_atom": 1.1, "centre_eV": -0.54, "lower_mark_eV": -2.7, "upper_mark_eV": 0.0}, "Cu 3d": {"electrons_per_atom": 9.6, "centre_eV": -2.26, "lower_mark_eV": -4.0, "upper_mark_eV": -0.8}, "Mn 3d": {"electrons_per_atom": 5.3, "centre_eV": -3.11, "lower_mark_eV": -4.5, "upper_mark_eV": -1.1}, "S 3p": {"electrons_per_atom": 4.7, "centre_eV": -3.2, "lower_mark_eV": -5.0, "upper_mark_eV": -1.0}}, "states_at_the_fermi_level_per_eV_per_atom": 0.91, "mean_states_per_eV_per_atom_in_ranges_from_the_fermi_level": {"−1.5 to 0 eV": 0.68, "−0.3 to 0 eV": 0.91, "0 to 0.3 eV": 0.37, "0 to 1.5 eV": 1.32}, "shares_at_the_fermi_level_percent": {"Ce 4f": 63, "S 3p": 20, "Cu 3d": 7, "Mn 3d": 5, "Ce 5d": 3, "the rest": 2}, "states_at_the_fermi_level_per_eV_per_atom_of_its_element": {"Ce 5d": 0.13, "Ce 4f": 2.59, "Cu 3d": 0.58, "Mn 3d": 0.4, "S 3p": 0.32}}, "ground_state": {"method": "r²SCAN", "program": "our DFT code", "energy_above_hull_meV_per_atom": 36, "magnetic_order": "ferromagnetic"}, "notes_on_the_results": {"notes": ["Part of Ce 5d lies far down, among the s bands, which pull its lower mark down to −12.7 eV, and can pull its centre too, which comes out at −4.40 eV, so neither is given as a value.", "Within 1.5 eV of the Fermi level the density of states, per eV and atom and averaged over about 0.1 eV, is highest (4.35) at the upper end of that range. Unaveraged, it is under 0.002, as in a gap or a very light band, from about +0.28 to +0.63 eV."]}, "run_times": {"this_property": ["Our DFT code, r²SCAN single point with density of states (36 atoms, 100 k-points, 432-point k-mesh for the density of states, spin-polarised): 36 min on 32 vCPUs (Intel Xeon)."]}}